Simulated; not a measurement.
{"formula": "KB3H8", "space_group": "P2_1/m", "property": "refractive index and optical absorption", "method": {"name": "r²SCAN by independent particles, moved to HSE06's gap, without excitons, local fields, phonons or spin–orbit coupling", "program": "dft", "known_error": "In our tests on 54 crystals with direct gaps over 1.2 eV, it missed the refractive index measured below the gap by 3% on average, while Abbe numbers were about a quarter too high, and absorption near the edge was often only half the measured."}, "notes": ["The onsets share the error of HSE06's gap. In our tests on 19 crystals other than halides to which it gave over 6 eV, HSE06 missed the measured gap, mostly an edge of absorption, by 0.65 eV on average, and was usually too narrow.", "Coordinates of k are in the reciprocal axes of the conventional cell.", "The remaining notes are on the crystal's structure and ground state.", "The gap in r²SCAN is typically 20 to 30% too narrow, by our tests."], "structure": {"cell": {"a": 5.204, "b": 8.036, "c": 5.648, "beta": 93.39}, "sites": [["K", "2e", 0.2301, 0.25, 0.3969], ["B", "2e", 0.6265, 0.25, 0.948], ["B", "4f", 0.2097, 0.6383, 0.2683], ["H", "2e", 0.3948, 0.25, 0.9264], ["H", "2e", 0.7154, 0.25, 0.1496], ["H", "4f", -0.0051, 0.5845, 0.2305], ["H", "4f", 0.329, 0.5741, 0.1034], ["H", "4f", 0.3224, 0.5874, 0.4464]], "relaxed_in": "r²SCAN", "starting_structure": "a measured one from the Crystallography Open Database"}, "values": {"refractive_index_at_long_wavelengths": 1.6, "electronic_permittivity": 2.57, "refractive_index_at_589_nm": 1.62, "refractive_index_at_589_nm_by_polarisation": {"at 39° from a": 1.57, "at 35° from c": 1.63, "along b": 1.66}, "birefringence_at_long_wavelengths": 0.083, "birefringence_at_589_nm": 0.089, "abbe_number": 48, "onset_of_direct_absorption_at_1_per_μm_eV": 7.64, "onset_above_band_gap_eV": 0.28, "onset_of_direct_absorption_at_10_per_μm_eV": 7.74, "direct_absorption_at_589_nm_per_μm": 0, "efficiency_of_an_ideal_solar_cell_0.5_μm_thick_by_direct_absorption_percent": 0.0}, "ground_state": {"method": "r²SCAN", "program": "dft", "energy_above_hull_meV_per_atom": 55, "magnetic_order": "none"}, "notes_on_the_results": {"notes": ["Every transition is moved up by 0.89 eV, which makes the least direct gap 7.49 eV, as in HSE06. The band gap in HSE06 is 7.36 eV, and without phonons nothing is absorbed between the two.", "The transition across r²SCAN's least direct gap, at the zone-boundary point k = (0.5, 0, −0.5), is forbidden or nearly so: its Kane energy 2|p|²/m is under 0.01 eV. The first transition at that point whose mean Kane energy is 1 eV or more lies 0.31 eV higher.", "The polarisations' onsets lie close together: their spread, from where one reaches 1 per μm to where all do, is 0.07 eV.", "Up to 14 eV, the mean ε₂, smoothed, has a peak of 5.1 at 10.6 eV."]}, "run_times": {"this_property": ["HSE06 single point with band energies (24 atoms, 24 k-points, bands at 10 k-points): 15 s on 16 vCPUs (AMD EPYC).", "r²SCAN single point with independent-particle optics, 2 runs (24 atoms, 72 k-points): 12 s (1 k-point for the optics, 46 empty bands) and 4.0 min (65 empty bands) on 4 vCPUs (AMD EPYC).", "Together these used 21 vCPU-minutes."]}}